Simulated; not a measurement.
{"formula": "ErP5O14", "space_group": "Pnma", "property": "orbital make-up of the electronic states", "method": {"name": "r²SCAN, with Löwdin's projections of the states", "program": "our DFT code", "known_error": "In our tests on 61 crystals, our DFT code and VASP agreed within 0.05 eV on a centre and 1 point on a share nine times in ten, but another choice of orbitals often changes a share by 10 to 60% of itself, and typically moves a centre by 0.1 eV, or by 0.3 for an early metal's d and 0.7 for a metal's p."}, "notes": ["Our DFT code projects the states on free atoms' orbitals, made orthogonal by Löwdin's method, and our own script averages over energy, so counts and shares are approximate.", "A shell's centre is the mean energy of the middle 80% of its filled states, over all its element's atoms, and its marks are the means around their 10% and 90% points. Its count includes its share of the bonds, so a formally empty shell has one too.", "Energies are from the valence-band top, and states are counted down to −12 eV. A shell may have gaps between its marks, so its centre is a mean and needn't be a level. Weight in a distant band can pull a mark far out, and the centre too.", "The shares of the highest filled and the lowest empty state are means over any states that are degenerate with them. Those within 0.3 eV can differ, since a flatter band nearby can outweigh that state.", "The d shell of Er is wide enough to take in part of the neighbours' states, so its weight in the filled states can be too high.", "The remaining notes are on the crystal's structure and ground state.", "Er is calculated as trivalent, with its 4f electrons held in the core, so their moment and levels are left out. Its PAW file is pslibrary's, regenerated with an added f projector that was set by agreement with VASP.", "The gap in r²SCAN is usually too narrow, but the 4f levels that are left out, above all Pr's and Tb's, can really lie inside a wide gap, and make the real one narrower still."], "caution": "Some of these results are doubtful; see the notes after them.", "structure": {"cell": {"a": 8.698, "b": 12.67, "c": 8.932}, "sites": [["Er", "4c", 0.0195, 0.25, 0.0564], ["P", "4c", 0.4276, 0.25, 0.0074], ["P", "8d", 0.0089, 0.5818, 0.2974], ["P", "8d", 0.2429, 0.5697, 0.7736], ["O", "4c", 0.2709, 0.25, 0.9419], ["O", "4c", 0.4593, 0.25, 0.1691], ["O", "8d", 0.0056, 0.6357, 0.1525], ["O", "8d", 0.0256, 0.1529, 0.5638], ["O", "8d", 0.112, 0.5079, 0.6799], ["O", "8d", 0.1561, 0.1193, 0.1607], ["O", "8d", 0.1658, 0.5296, 0.3438], ["O", "8d", 0.1731, 0.6293, 0.898]], "relaxed_in": "r²SCAN", "starting_structure": "a calculated one from the Materials Project"}, "values": {"filled_shells": {"Er 5d": {"electrons_per_atom": 1.1, "centre_eV": -3.7, "lower_mark_eV": -5.8, "upper_mark_eV": -1.3}, "P 3p": {"electrons_per_atom": 1.1, "centre_eV": -5.91, "lower_mark_eV": -10.2, "upper_mark_eV": -1.7}, "O 2p": {"electrons_per_atom": 5.0, "centre_eV": -3.0, "lower_mark_eV": -7.5, "upper_mark_eV": -0.5}}, "shares_within_0.3_eV_of_the_valence_band_top_percent": {"O 2p": 96, "P 3p": 1, "the rest": 2}, "shares_within_0.3_eV_of_the_conduction_band_bottom_percent": {"O 2p": 8, "Er 5d": 2, "P 3p": 2, "the rest": 89}, "shares_of_the_highest_filled_state_percent": {"O 2p": 96, "P 3p": 1, "the rest": 2}, "shares_of_the_lowest_empty_state_percent": {"O 2p": 6, "Er 5d": 1, "P 3p": 1, "the rest": 92}}, "ground_state": {"method": "r²SCAN", "program": "our DFT code", "energy_above_hull_meV_per_atom": 0, "magnetic_order_without_4f_moments": "none"}, "notes_on_the_results": {"notes": ["What a shell has below the lowest energy that is counted, as in the 2s bands of N, O and F, is left out, so its count can be short. That limit may run through a band here, so the marks and centres of P 3p may depend on it.", "The rest of the states lies in shells that aren't named, such as most elements' outer s, or in no orbital, as between the atoms. At the conduction-band bottom it is so large that the named shells are a poor description. Most metals' empty p shells aren't projected on, so their neighbours' counts and shares take in part of that weight."]}, "run_times": {"this_property": ["Our DFT code, r²SCAN single point with density of states (80 atoms, 3×3×3 k-mesh, 245-point k-mesh for the density of states): 3.0 min on 16 vCPUs (AMD EPYC)."]}}